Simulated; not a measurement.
{"material": "SrZrO₃/BaSnO₃ on BaSnO₃(001)", "family": "junctions of perovskite oxides", "design": {"substrate": "BaSnO3", "face": "001", "first": "SrZrO3", "second": "BaSnO3"}, "junction": "SrZrO₃/BaSnO₃ on BaSnO₃(001)", "structure": "perovskite", "substrate": "BaSnO₃", "face": "(001)", "method": {"program": "dft", "version": "0.2.0 for most permittivities and relaxations of superlattices", "settings": "PAW at 520 eV. Each layer is relaxed in r²SCAN as a strained bulk crystal. Its band edges are those of a dielectric-dependent hybrid, which is PBE0 with its share of exact exchange set once to the inverse of the layer's electronic permittivity in r²SCAN. r²SCAN adds the shifts from a finer k-mesh and from spin–orbit coupling. The potentials at the atoms of an r²SCAN superlattice line up the two layers, whose middles are held while the interfaces relax, and the barriers are the mean of its two interfaces'."}, "check_against_measurements": {"summary": "The barrier for holes was compared with five measured junctions (Schafranek et al., 2011; Treske et al., 2015; Baniecki et al., 2017; Kim et al., 2019; Hoffmann et al., 2026), which are too few for a verdict. Two of the five are photoemission values that their authors think 0.3 and 0.4 eV too small, and two more junctions were left out since laboratories disagree. Its mean error was 0.58 eV in a value, more than the measured values' mean size of 0.34 eV, and 0.43 eV in a change between two junctions, which beats predicting no change (0.73 eV) only through one of the five. Two barriers calculated as 1.1 eV were measured as 0.16 and 0.30 eV, and one calculated as −0.54 eV as 0.15 eV. HSE06, which hadn't been chosen beforehand, did better on the same five, with 0.37 eV in a value and 0.16 eV in a change. The barrier for electrons did worse than predicting no change, with a mean error of 1.2 eV on six junctions, whose values were derived from valence offsets and gaps, or from tunnelling fits that their authors call underestimates (Kim et al., 2017 and 2019; Cho et al., 2021). Alloys and the gaps are unchecked.", "properties": {"barrier for holes": {"bar": "missed, with too few cases, an error in a change of 0.43 eV, against a bar of 0.35 and 0.73 for predicting no change, and an error in a value of 0.58 eV, against a bar of 0.17", "least_change_taken_as_resolved": "0.75 eV"}}, "failed": {"barrier for electrons": "an error in a change of 0.83 eV, against a bar of 0.13 and 0.27 for predicting no change"}}, "warnings": "An alloy is one small ordered cell, the interfaces are undoped, and the atoms don't vibrate. Whether a layer could be grown, or would relax its strain, separate or take another structure, is untested. Each bulk layer keeps a centre of inversion, so a ferroelectric is calculated unpolarised. The superlattice's free planes can polarise. In five junctions with a titanate, barring their moves in the plane changed the r²SCAN line-up by up to 0.05 eV. Relaxed in the DFT code's r²SCAN, eleven alloys' lattice constants lay from 0.1% below to 0.8% above the interpolated ones, so an alloy's strains can be out by that much. Two B cations in equal amounts are in rock-salt order, whose gap may be far from a random alloy's. The layers share an AO plane at one interface and a BO₂ plane at the other, and the barriers are the mean of the two. Those planes leave no charge even where the cations' valences differ, so any electron gas is left out.", "definitions": "The barrier for electrons is the second layer's conduction edge less the first's, and that for holes is the first's valence edge less the second's. Of the four methods, the last is the result, and the only one that the check against measurements speaks of. The substrate only sets the lattice in the plane. Strain is positive under tension, against a lattice that in an alloy is interpolated linearly between calculated ones.", "barriers_from_the_first_layer_into_the_second_eV": {"r²SCAN": {"electrons": -2.669, "holes": -0.04}, "HSE06": {"electrons": -2.843, "holes": 0.062}, "dielectric-dependent hybrid": {"electrons": -2.904, "holes": 0.009}, "that hybrid with spin–orbit coupling": {"electrons": -2.89, "holes": 0.005}}, "calculated_alignment": "between straddling and staggered, as one barrier is under 0.1 eV", "layers": [{"material": "SrZrO₃", "is_an_ordered_model_of_an_alloy": false, "strains_along_the_cell_vectors_in_the_plane_percent": [0.52, 0.52], "principal_strains_in_the_plane_percent": [0.52, 0.52], "strain_along_the_growth_percent": -0.44, "mean_bonds_A": {"Zr–O": 2.104}, "mean_B_O_B_angles_degrees": {"in the plane": 156.8, "across the plane": 154.9}, "electronic_permittivity_r2scan": 4.25, "share_of_exact_exchange": 0.236, "orbitals_of_the_edges_r2scan": {"valence": {"O 2p": 0.988}, "conduction": {"O 2p": 0.022, "Zr 4d": 0.977}}, "gap_eV": {"r²SCAN": 4.275, "HSE06": 5.294, "dielectric-dependent hybrid": 5.924, "that hybrid with spin–orbit coupling": 5.916}, "structure_before_relaxing_A": {"symbols": ["O", "O", "O", "O", "O", "O", "O", "O", "O", "O", "O", "O", "Zr", "Zr", "Zr", "Zr", "Sr", "Sr", "Sr", "Sr"], "cell": [[5.842, 0.0, 0.0], [0.0, 5.842, 0.0], [0.0, 0.0, 8.194647]], "positions": [[1.31445, 1.60655, -0.204851], [4.23545, 1.31445, 0.204851], [1.60655, 4.52755, -0.204851], [4.52755, 4.23545, 0.204851], [0.292121, 0.0, 2.048662], [2.628879, 2.921, 2.048662], [1.31445, 1.60655, 4.302175], [4.23545, 1.31445, 3.892472], [1.60655, 4.52755, 4.302175], [4.52755, 4.23545, 3.892472], [-0.292121, 0.0, 6.145985], [3.213121, 2.921, 6.145985], [0.0, 0.0, 0.0], [2.921, 2.921, 0.0], [0.0, 0.0, 4.097323], [2.921, 2.921, 4.097323], [2.921, 0.0, 2.048662], [0.0, 2.921, 2.048662], [2.921, 0.0, 6.145985], [0.0, 2.921, 6.145985]]}, "structure_after_relaxing_A": {"symbols": ["O", "O", "O", "O", "O", "O", "O", "O", "O", "O", "O", "O", "Zr", "Zr", "Zr", "Zr", "Sr", "Sr", "Sr", "Sr"], "cell": [[5.842, 0.0, 0.0], [0.0, 5.842, 0.0], [0.0, 0.0, 8.183975]], "positions": [[1.270082, 1.652292, 7.858489], [4.191082, 1.268708, 0.325486], [1.650918, 4.573292, 7.858489], [4.571918, 4.189708, 0.325486], [0.44311, 0.106018, 2.045994], [2.47789, 3.027018, 2.045994], [1.270082, 1.652292, 4.417473], [4.191082, 1.268708, 3.766502], [1.650918, 4.573292, 4.417473], [4.571918, 4.189708, 3.766502], [5.39889, -0.106018, 6.137981], [3.36411, 2.814982, 6.137981], [0.0, 0.0, -0.0], [2.921, 2.921, -0.0], [0.0, 0.0, 4.091987], [2.921, 2.921, 4.091987], [2.957886, -0.166773, 2.045994], [-0.036886, 2.754227, 2.045994], [2.884114, 0.166773, 6.137981], [0.036886, 3.087773, 6.137981]]}}, {"material": "BaSnO₃", "is_an_ordered_model_of_an_alloy": false, "strains_along_the_cell_vectors_in_the_plane_percent": [0.0, 0.0], "principal_strains_in_the_plane_percent": [0.0, 0.0], "strain_along_the_growth_percent": 0.01, "mean_bonds_A": {"Sn–O": 2.066}, "mean_B_O_B_angles_degrees": {"in the plane": 180.0, "across the plane": 180.0}, "electronic_permittivity_r2scan": 4.35, "share_of_exact_exchange": 0.23, "orbitals_of_the_edges_r2scan": {"valence": {"O 2p": 1.0}, "conduction": {"O 2s": 0.264, "Sn 5s": 0.685, "Ba 5s": 0.006, "Ba 6s": 0.045}}, "gap_eV": {"r²SCAN": 1.566, "HSE06": 2.514, "dielectric-dependent hybrid": 3.029, "that hybrid with spin–orbit coupling": 3.031}, "structure_before_relaxing_A": {"symbols": ["O", "O", "O", "O", "O", "O", "O", "O", "O", "O", "O", "O", "Sn", "Sn", "Sn", "Sn", "Ba", "Ba", "Ba", "Ba"], "cell": [[5.842, 0.0, 0.0], [0.0, 5.842, 0.0], [0.0, 0.0, 8.262]], "positions": [[1.31445, 1.60655, -0.206546], [4.23545, 1.31445, 0.206546], [1.60655, 4.52755, -0.206546], [4.52755, 4.23545, 0.206546], [0.292106, 0.0, 2.0655], [2.628894, 2.921, 2.0655], [1.31445, 1.60655, 4.337546], [4.23545, 1.31445, 3.924454], [1.60655, 4.52755, 4.337546], [4.52755, 4.23545, 3.924454], [-0.292106, 0.0, 6.1965], [3.213106, 2.921, 6.1965], [0.0, 0.0, 0.0], [2.921, 2.921, 0.0], [0.0, 0.0, 4.131], [2.921, 2.921, 4.131], [2.921, 0.0, 2.0655], [0.0, 2.921, 2.0655], [2.921, 0.0, 6.1965], [0.0, 2.921, 6.1965]]}, "structure_after_relaxing_A": {"symbols": ["O", "O", "O", "O", "O", "O", "O", "O", "O", "O", "O", "O", "Sn", "Sn", "Sn", "Sn", "Ba", "Ba", "Ba", "Ba"], "cell": [[5.842, 0.0, 0.0], [0.0, 5.842, 0.0], [0.0, 0.0, 8.262715]], "positions": [[1.460458, 1.460565, 8.26254], [4.381458, 1.460435, 0.000175], [1.460542, 4.381565, 8.26254], [4.381542, 4.381435, 0.000175], [0.000294, 3.1e-05, 2.065679], [2.920706, 2.921031, 2.065679], [1.460458, 1.460565, 4.131533], [4.381458, 1.460435, 4.131183], [1.460542, 4.381565, 4.131533], [4.381542, 4.381435, 4.131183], [5.841706, -3.1e-05, 6.197037], [2.921294, 2.920969, 6.197037], [0.0, 0.0, 0.0], [2.921, 2.921, 0.0], [0.0, 0.0, 4.131358], [2.921, 2.921, 4.131358], [2.921014, 0.000143, 2.065679], [-1.4e-05, 2.921143, 2.065679], [2.920986, -0.000143, 6.197037], [1.4e-05, 2.920857, 6.197037]]}}], "superlattice": {"thicknesses_A": {"BaSnO₃": 22.7, "SrZrO₃": 26.6}, "atoms_held": [1, 3, 6, 8, 11, 14, 17, 20, 23, 26, 29, 31, 34, 36, 39, 42, 45, 48, 51, 53, 56, 59, 63, 66, 70, 73, 76, 79, 82, 85, 89, 92, 95, 98, 102, 105, 108, 111, 115, 118], "structure_before_relaxing_A": {"symbols": ["O", "O", "O", "O", "O", "O", "O", "O", "O", "O", "O", "O", "O", "O", "O", "O", "O", "O", "O", "O", "O", "O", "O", "O", "O", "O", "O", "O", "O", "O", "O", "O", "O", "Sn", "Sn", "Sn", "Sn", "Sn", "Sn", "Sn", "Sn", "Sn", "Sn", "Sn", "Ba", "Ba", "Ba", "Ba", "Ba", "Ba", "Ba", "Ba", "Ba", "Ba", "Ba", "O", "O", "O", "O", "O", "O", "O", "O", "O", "O", "O", "O", "O", "O", "O", "O", "O", "O", "O", "O", "O", "O", "O", "O", "O", "O", "O", "O", "O", "O", "O", "O", "O", "O", "O", "O", "O", "O", "O", "Zr", "Zr", "Zr", "Zr", "Zr", "Zr", "Zr", "Zr", "Zr", "Zr", "Zr", "Zr", "Zr", "Sr", "Sr", "Sr", "Sr", "Sr", "Sr", "Sr", "Sr", "Sr", "Sr", "Sr", "Sr", "Sr"], "cell": [[5.842, 0.0, 0.0], [0.0, 5.842, 0.0], [0.0, 0.0, 49.320385]], "positions": [[1.460458, 1.460565, 49.32021], [1.460458, 1.460565, 8.26254], [1.460458, 1.460565, 16.525255], [4.381458, 1.460435, 8.26289], [4.381458, 1.460435, 16.525605], [1.460542, 4.381565, 49.32021], [1.460542, 4.381565, 8.26254], [1.460542, 4.381565, 16.525255], [4.381542, 4.381435, 8.26289], [4.381542, 4.381435, 16.525605], [0.000294, 3.1e-05, 2.065679], [0.000294, 3.1e-05, 10.328394], [0.000294, 3.1e-05, 18.591109], [2.920706, 2.921031, 2.065679], [2.920706, 2.921031, 10.328394], [2.920706, 2.921031, 18.591109], [1.460458, 1.460565, 4.131533], [1.460458, 1.460565, 12.394248], [1.460458, 1.460565, 20.656963], [4.381458, 1.460435, 4.131183], [4.381458, 1.460435, 12.393898], [4.381458, 1.460435, 20.656613], [1.460542, 4.381565, 4.131533], [1.460542, 4.381565, 12.394248], [1.460542, 4.381565, 20.656963], [4.381542, 4.381435, 4.131183], [4.381542, 4.381435, 12.393898], [4.381542, 4.381435, 20.656613], [5.841706, 5.841969, 6.197037], [5.841706, 5.841969, 14.459752], [2.921294, 2.920969, 6.197037], [2.921294, 2.920969, 14.459752], [2.921294, 2.920969, 22.722467], [-0.0, 0.0, -0.0], [-0.0, 0.0, 8.262715], [-0.0, 0.0, 16.52543], [2.921, 2.921, 8.262715], [2.921, 2.921, 16.52543], [-0.0, 0.0, 4.131358], [-0.0, 0.0, 12.394073], [-0.0, 0.0, 20.656788], [2.921, 2.921, 4.131358], [2.921, 2.921, 12.394073], [2.921, 2.921, 20.656788], [2.921014, 0.000143, 2.065679], [2.921014, 0.000143, 10.328394], [2.921014, 0.000143, 18.591109], [5.841986, 2.921143, 2.065679], [5.841986, 2.921143, 10.328394], [5.841986, 2.921143, 18.591109], [2.920986, 5.841857, 6.197037], [2.920986, 5.841857, 14.459752], [1.4e-05, 2.920857, 6.197037], [1.4e-05, 2.920857, 14.459752], [1.4e-05, 2.920857, 22.722467], [1.270082, 1.652292, 24.442974], [1.270082, 1.652292, 32.626949], [1.270082, 1.652292, 40.810924], [4.191082, 1.268708, 25.093946], [4.191082, 1.268708, 33.277921], [4.191082, 1.268708, 41.461896], [4.191082, 1.268708, 0.325486], [1.650918, 4.573292, 24.442974], [1.650918, 4.573292, 32.626949], [1.650918, 4.573292, 40.810924], [4.571918, 4.189708, 25.093946], [4.571918, 4.189708, 33.277921], [4.571918, 4.189708, 41.461896], [4.571918, 4.189708, 0.325486], [0.44311, 0.106018, 26.814454], [0.44311, 0.106018, 34.998429], [0.44311, 0.106018, 43.182404], [2.47789, 3.027018, 26.814454], [2.47789, 3.027018, 34.998429], [2.47789, 3.027018, 43.182404], [1.270082, 1.652292, 29.185933], [1.270082, 1.652292, 37.369908], [1.270082, 1.652292, 45.553883], [4.191082, 1.268708, 28.534962], [4.191082, 1.268708, 36.718937], [4.191082, 1.268708, 44.902912], [1.650918, 4.573292, 29.185933], [1.650918, 4.573292, 37.369908], [1.650918, 4.573292, 45.553883], [4.571918, 4.189708, 28.534962], [4.571918, 4.189708, 36.718937], [4.571918, 4.189708, 44.902912], [5.39889, 5.735982, 22.722466], [5.39889, 5.735982, 30.906441], [5.39889, 5.735982, 39.090416], [5.39889, 5.735982, 47.274391], [3.36411, 2.814982, 30.906441], [3.36411, 2.814982, 39.090416], [3.36411, 2.814982, 47.274391], [-0.0, -0.0, 24.76846], [-0.0, -0.0, 32.952435], [-0.0, -0.0, 41.13641], [2.921, 2.921, 24.76846], [2.921, 2.921, 32.952435], [2.921, 2.921, 41.13641], [2.921, 2.921, 0.0], [-0.0, -0.0, 28.860447], [-0.0, -0.0, 37.044422], [-0.0, -0.0, 45.228397], [2.921, 2.921, 28.860447], [2.921, 2.921, 37.044422], [2.921, 2.921, 45.228397], [2.957886, 5.675227, 26.814454], [2.957886, 5.675227, 34.998429], [2.957886, 5.675227, 43.182404], [5.805114, 2.754227, 26.814454], [5.805114, 2.754227, 34.998429], [5.805114, 2.754227, 43.182404], [2.884114, 0.166773, 22.722466], [2.884114, 0.166773, 30.906441], [2.884114, 0.166773, 39.090416], [2.884114, 0.166773, 47.274391], [0.036886, 3.087773, 30.906441], [0.036886, 3.087773, 39.090416], [0.036886, 3.087773, 47.274391]]}, "structure_after_relaxing_A": {"symbols": ["O", "O", "O", "O", "O", "O", "O", "O", "O", "O", "O", "O", "O", "O", "O", "O", "O", "O", "O", "O", "O", "O", "O", "O", "O", "O", "O", "O", "O", "O", "O", "O", "O", "Sn", "Sn", "Sn", "Sn", "Sn", "Sn", "Sn", "Sn", "Sn", "Sn", "Sn", "Ba", "Ba", "Ba", "Ba", "Ba", "Ba", "Ba", "Ba", "Ba", "Ba", "Ba", "O", "O", "O", "O", "O", "O", "O", "O", "O", "O", "O", "O", "O", "O", "O", "O", "O", "O", "O", "O", "O", "O", "O", "O", "O", "O", "O", "O", "O", "O", "O", "O", "O", "O", "O", "O", "O", "O", "O", "Zr", "Zr", "Zr", "Zr", "Zr", "Zr", "Zr", "Zr", "Zr", "Zr", "Zr", "Zr", "Zr", "Sr", "Sr", "Sr", "Sr", "Sr", "Sr", "Sr", "Sr", "Sr", "Sr", "Sr", "Sr", "Sr"], "cell": [[5.842, 0.0, 0.0], [0.0, 5.842, 0.0], [0.0, 0.0, 49.320385]], "positions": [[1.376548, 1.51954, 49.099474], [1.460458, 1.460565, 8.26254], [1.452077, 1.468483, 16.501198], [4.381458, 1.460435, 8.26289], [4.377172, 1.458053, 16.557903], [1.506386, 4.46058, 49.098851], [1.460542, 4.381565, 8.26254], [1.464743, 4.387283, 16.486707], [4.381542, 4.381435, 8.26289], [4.387034, 4.375321, 16.547641], [0.141565, 0.001088, 2.063455], [0.000294, 3.1e-05, 10.328394], [0.08032, -0.020345, 18.586729], [2.798786, 2.923417, 2.08757], [2.920706, 2.921031, 10.328394], [2.831513, 2.937056, 18.586605], [1.471172, 1.445526, 4.19311], [1.460458, 1.460565, 12.394248], [1.506517, 1.412335, 20.751109], [4.393088, 1.466298, 4.078756], [4.381458, 1.460435, 12.393898], [4.406914, 1.486946, 20.530658], [1.447627, 4.369279, 4.194414], [1.460542, 4.381565, 12.394248], [1.46214, 4.385437, 20.780385], [4.374602, 4.390244, 4.079213], [4.381542, 4.381435, 12.393898], [4.336919, 4.424832, 20.588138], [5.804689, 5.841576, 6.200175], [5.841706, 5.841969, 14.459752], [2.958562, 2.919988, 6.199558], [2.921294, 2.920969, 14.459752], [3.087369, 2.830219, 22.683198], [-0.019133, 0.011831, -0.025385], [0.0, 0.0, 8.262715], [0.00574, -0.000693, 16.523277], [2.921, 2.921, 8.262715], [2.913239, 2.923089, 16.522815], [0.011191, -0.002266, 4.131888], [0.0, 0.0, 12.394073], [-0.010927, 0.004756, 20.651114], [2.911002, 2.919409, 4.138657], [2.921, 2.921, 12.394073], [2.931968, 2.922642, 20.648703], [2.9283, -0.002374, 2.092019], [2.921014, 0.000143, 10.328394], [2.92064, 0.003317, 18.587752], [5.83522, 2.914373, 2.088428], [5.841986, 2.921143, 10.328394], [5.839233, 2.924582, 18.575974], [2.923908, 5.840719, 6.202296], [2.920986, 5.841857, 14.459752], [-0.00223, 2.919501, 6.201906], [1.4e-05, 2.920857, 14.459752], [0.009701, 2.940531, 22.665484], [1.254583, 1.674096, 24.644868], [1.270082, 1.652292, 32.626949], [1.269541, 1.651562, 40.810845], [4.197873, 1.258972, 25.002281], [4.191082, 1.268708, 33.277921], [4.188723, 1.266643, 41.461582], [4.315738, 1.385405, 0.137127], [1.734138, 4.63741, 24.497883], [1.650918, 4.573292, 32.626949], [1.650755, 4.573662, 40.809185], [4.605262, 4.167378, 25.017336], [4.571918, 4.189708, 33.277921], [4.573575, 4.187182, 41.461189], [4.452461, 4.325195, 0.128076], [0.403997, 0.046495, 26.819697], [0.44311, 0.106018, 34.998429], [0.433945, 0.10634, 43.181847], [2.524432, 3.055649, 26.816127], [2.47789, 3.027018, 34.998429], [2.481997, 3.030623, 43.174238], [1.265503, 1.653496, 29.157686], [1.270082, 1.652292, 37.369908], [1.230377, 1.691395, 45.517239], [4.184128, 1.255791, 28.52939], [4.191082, 1.268708, 36.718937], [4.16588, 1.245984, 44.933362], [1.655047, 4.570386, 29.194235], [1.650918, 4.573292, 37.369908], [1.688846, 4.61036, 45.519951], [4.588495, 4.169283, 28.563166], [4.571918, 4.189708, 36.718937], [4.593607, 4.166823, 44.939468], [5.601375, 5.85818, 22.685723], [5.398139, 5.741083, 30.909895], [5.39889, 5.735982, 39.090416], [5.485159, 5.775695, 47.27184], [3.363604, 2.803687, 30.908668], [3.36411, 2.814982, 39.090416], [3.273851, 2.841323, 47.26305], [0.038866, -0.027793, 24.775974], [0.0, 0.0, 32.952435], [-0.001856, -0.000781, 41.134441], [2.910505, 2.903887, 24.778136], [2.921, 2.921, 32.952435], [2.922013, 2.920769, 41.131036], [2.939849, 2.935959, -0.025033], [-0.005697, -0.006689, 28.86623], [0.0, 0.0, 37.044422], [0.011599, -0.008775, 45.226773], [2.930416, 2.924464, 28.86549], [2.921, 2.921, 37.044422], [2.903538, 2.911711, 45.2132], [2.951115, 5.686649, 26.775577], [2.957886, 5.675227, 34.998429], [2.954471, 5.671064, 43.187366], [5.826762, 2.749343, 26.813453], [5.805114, 2.754227, 34.998429], [5.804721, 2.748672, 43.188543], [2.944932, 0.047536, 22.61087], [2.883628, 0.167147, 30.904462], [2.884114, 0.166773, 39.090416], [2.911401, 0.116088, 47.30457], [0.038993, 3.084968, 30.900553], [0.036886, 3.087773, 39.090416], [-0.004114, 3.033476, 47.30331]]}}, "run_times": ["r²SCAN relaxation of a strained layer in the DFT code, 4 runs (20 atoms): 22 to 51 s each on 16 vCPUs (AMD EPYC, Intel Xeon).", "r²SCAN bands and permittivity of a strained layer in the DFT code, 2 runs (20 atoms): 57 to 84 s each on 16 vCPUs (AMD EPYC).", "r²SCAN, HSE06, dielectric-dependent hybrid and spin–orbit levels of a strained layer in the DFT code, 2 runs (20 atoms): 113 to 160 s each on 16 vCPUs (AMD EPYC).", "r²SCAN relaxation of the superlattice (120 atoms): 255 s on 16 vCPUs (Intel Xeon)."]}